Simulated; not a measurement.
{"formula": "C10H24N2O2", "space_group": "P2_1", "property": "spin–orbit splittings at the band edges", "method": {"name": "r²SCAN with spin–orbit coupling", "program": "dft", "known_error": "In our tests on 11 semiconductors with no atom heavier than tellurium, r²SCAN's split-off energies were typically 5% under the measured ones (in Carrier and Wei, arXiv:cond-mat/0403409), while its gaps are usually too narrow, and its spin splittings have had only one test against measurement (Sakano et al., arXiv:1205.3005)."}, "notes": ["The bands, and so the gap, were made self-consistent with spin–orbit coupling, with no atom moved.", "Coordinates of k are in the reciprocal axes of the conventional cell.", "The remaining notes are on the crystal's structure and ground state.", "In a crystal of molecules, the gap in r²SCAN+rVV10 was typically 35 to 45% narrower than by G₀W₀ in our tests."], "values": {"r²SCAN_gap_without_the_coupling_eV": 5.27, "r²SCAN_gap_with_the_coupling_eV": 5.27, "valence_top_at": "near k = (0.08, 0.42, −0.25)", "conduction_bottom_at": "zone-boundary point k = (0, 0, 0.5)", "valence_spin_splitting_meV": 0, "conduction_spin_splitting_meV": 0, "conduction_spin_splitting_coefficient_α_eV_Å": "under 0.05"}, "structure": {"cell": {"a": 6.976, "b": 7.939, "c": 10.134, "beta": 95.12}, "sites": [["C", "2a", -0.0078, -0.0042, 0.0728], ["C", "2a", 0.05, 0.1376, 0.2971], ["C", "2a", 0.0799, 0.6252, 0.8321], ["C", "2a", 0.2006, 0.6112, 0.5492], ["C", "2a", 0.225, 0.2448, 0.2754], ["C", "2a", 0.2728, 0.6841, 0.4243], ["C", "2a", 0.3336, 1, 0.7634], ["C", "2a", 0.461, 0.2986, 0.7777], ["C", "2a", 0.4681, 0.3281, 0.9267], ["C", "2a", 0.4957, 0.6148, 0.2552], ["H", "2a", 0.0581, 0.2247, 0.482], ["H", "2a", -0.0129, 0.8686, 0.1141], ["H", "2a", 0.0987, 0.0096, 0.3269], ["H", "2a", 0.0953, 0.4962, 0.0221], ["H", "2a", 0.0897, 0.7498, 0.8788], ["H", "2a", 0.1408, 0.0205, 0.0526], ["H", "2a", 0.1248, 0.923, 0.6366], ["H", "2a", 0.1527, 0.4808, 0.5305], ["H", "2a", 0.1586, 0.6772, 0.3428], ["H", "2a", 0.1724, 0.3704, 0.2442], ["H", "2a", 0.2258, 0.5919, 0.8109], ["H", "2a", 0.3004, 0.1911, 0.1944], ["H", "2a", 0.308, 0.8177, 0.4421], ["H", "2a", 0.3219, 0.6077, 0.6252], ["H", "2a", 0.2878, 1.0183, 0.8632], ["H", "2a", 0.3199, 0.3321, 0.7287], ["H", "2a", 0.3557, 0.2585, 0.9718], ["H", "2a", 0.3921, 0.3793, 0.3998], ["H", "2a", 0.3756, 0.5727, 0.1852], ["H", "2a", 0.3797, 0.8686, 0.7559], ["H", "2a", 0.3931, 0.7877, 0.0246], ["H", "2a", 0.4501, 0.4611, 0.9503], ["H", "2a", 0.4338, 0.8811, 0.2636], ["H", "2a", 0.4474, 0.1149, 0.5443], ["O", "2a", 0.1794, 1.0344, 0.6663], ["O", "2a", 0.3499, 0.2572, 0.3922], ["N", "2a", 0.0464, 0.7151, 0.5949], ["N", "2a", 0.4386, 0.5862, 0.3892]], "relaxed_in": "r²SCAN+rVV10", "starting_structure": "a measured one from the Crystallography Open Database"}, "ground_state": {"method": "r²SCAN+rVV10", "program": "dft", "energy_above_hull_meV_per_atom": 105, "magnetic_order": "none"}, "notes_on_the_results": {"notes": ["Without the coupling, neither edge is a threefold level that lies clear of the other bands, so no split-off energy is given.", "Spins at the valence edge: the band's two branches lie within 1 meV of each other. The edge lies 0.179 Å⁻¹ from the zone-boundary point k = (0, 0.5, 0), where time reversal makes them meet, and 3.8 meV higher than the band there. That is more than the splitting, so the edge has been moved by something else, and no linear coefficient describes it.", "Spins at the conduction edge: the band's two branches lie within 1 meV of each other. Near the zone-boundary point k = (0, 0, 0.5) they have no splitting that is linear in k, or one with a coefficient under 0.05 eV Å.", "The remaining notes are on the crystal's structure and ground state.", "Its volume ends 9% smaller than in the measured structure from which it began. The calculation leaves out thermal and zero-point expansion."]}, "run_times": {"this_property": ["r²SCAN single point, 2 runs (76 atoms): 18 s (24 k-points) and 25 s (72 k-points) on 16 vCPUs (Intel Xeon).", "r²SCAN single point with band energies, 2 runs (76 atoms, 24 k-points): 23 s (bands at 53 k-points) and 29 s (bands at 26 k-points) on 16 vCPUs.", "r²SCAN+SOC single point with band energies (76 atoms, 24 k-points, with a search for the band edges over many further k-points): 80 s on 16 vCPUs (AMD EPYC).", "Together these used 47 vCPU-minutes."]}}